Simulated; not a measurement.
{"material": "amorphous Ge₃₆As₃₀Te₃₄", "family": "selector and phase-change alloys", "design": {"base": "Ge", "second": "As", "second_percent": 30, "third": "Te", "third_percent": 34, "fourth": null, "fourth_percent": 0}, "nominal_atomic_percent": {"As": 30.0, "Ge": 36.0, "Te": 34.0}, "method": "A learned potential (a NEP) cooled 6 melts of about 100 atoms (starting temperature 1200 K) at 0.7 K/ps, under 0.3 GPa, and another, PET-MAD, annealed them. r²SCAN+rVV10 then relaxed each glass's atoms and volume at 0 K. The melts were cooled under a load, which was chosen to bring six trial glasses near their measured densities. So fast a quench leaves more disorder than a real glass has, and the composition may really crystallise or unmix. VASP then calculated the cells in r²SCAN+rVV10 at one k-point, without spin. A cell counts as relaxed if no force is over 0.15 eV/Å. A learned potential proposes how the ions follow a strain or a field, and directions in which it slides are pinned. That can leave one cell's modulus a fifth too high. The moduli are Voigt's averages, an upper bound. Neighbours are counted within 0.4 Å of the sum of their covalent radii but not across four-membered rings, and their means are over the atoms. The mean bond length averages each kind of bond's median. The formation energy is from the elements' crystals and molecules, whose runs had their own cutoff and k-meshes, with no correction. The electrons' responses are plain r²SCAN's. The spectrum is of independent electrons on a finer mesh, with the empty bands raised by HSE06's shift. Tauc's line is fitted where α is 100,000 to 400,000 per cm. The index is at 1550 nm, from that spectrum alone. The index leaves out the defects' absorption, below the Tauc gap or under 0.25 eV in r²SCAN. A nearly gapless cell's index can be a fifth from the others'.", "check_against_measurements": {"summary": "Against measurements on chalcogenide films and glasses, this method's mean error, and its root-mean-square error in a change, were: density 3% low and 4% (32 cases, and 1 with no value); Young's modulus 14% low and 20% (32 cases); index 7% high and 11% (18 cases); dielectric constant κ 4% high and 24% (8 cases, and 2 with no value); Tauc gap 22% low and 29% (27 cases). Over amorphous materials of all sorts, they were 1% high and 2% for 50 bond lengths, and 1% high and 13% for 53 coordination numbers. Between like materials the Tauc gap did no better than predicting no change. There were too few cases to judge dielectric constant κ. No formation energy or thermal conductivity was compared.", "properties": {"density": {"bar": "met", "least_change_taken_as_resolved": "10%"}, "Young's modulus": {"bar": "missed, with an error in a change of 20%, against a bar of 13% and 44% for predicting no change", "least_change_taken_as_resolved": "22%"}, "refractive index": {"bar": "missed, with an error in a change of 11%, against a bar of 3.5% and 22% for predicting no change", "least_change_taken_as_resolved": "13%"}, "mean bond length": {"bar": "missed, with an error in a change of 2.7% among films, against a bar of 2% and 22% for predicting no change", "least_change_taken_as_resolved": "4%"}, "mean coordination number": {"bar": "missed, with an error in a change of 13% (15% among films), against a bar of 10% and 69% for predicting no change", "least_change_taken_as_resolved": "17%"}}, "failed": {"Tauc gap, between like materials": "an error in a change of 29%, against a bar of 9% and 24% for predicting no change"}}, "remarks": ["Tauc's line is fitted to the cells' mean r²SCAN spectrum of independent electrons, raised by that much, where α is 100,000 to 400,000 cm⁻¹."], "caution": "Some of these results are doubtful; see the notes after them.", "density_g_per_cm3": {"mean": 5.293, "standard_error": 0.028, "cells": 6}, "youngs_modulus_gpa": {"mean": 31.675, "standard_error": 0.915, "cells": 6}, "refractive_index": {"mean": 4.59, "standard_error": 0.134, "cells": 4}, "static_dielectric_constant": {"mean": 21.96, "standard_error": 2.085, "cells": 2}, "tauc_gap_ev": {"mean": 0.454, "standard_error": 0.105, "cells": 4}, "mean_coordination": {"mean": 3.033, "standard_error": 0.018, "cells": 6}, "mean_bond_length_angstrom": {"mean": 2.586, "standard_error": 0.005, "cells": 6}, "formation_energy_ev_per_atom": {"mean": 0.079, "standard_error": 0.003, "cells": 6}, "reuss_lower_bound_on_youngs_modulus_gpa": 29.788, "neighbours": {"As": {"As": {"number": 1.256, "median_distance_angstrom": 2.48}, "Ge": {"number": 1.528, "median_distance_angstrom": 2.489}, "Te": {"number": 0.306, "median_distance_angstrom": 2.647}}, "Ge": {"As": {"number": 1.273, "median_distance_angstrom": 2.489}, "Ge": {"number": 0.546, "median_distance_angstrom": 2.532}, "Te": {"number": 1.88, "median_distance_angstrom": 2.678}}, "Te": {"As": {"number": 0.27, "median_distance_angstrom": 2.647}, "Ge": {"number": 1.99, "median_distance_angstrom": 2.678}}}, "spectrum": {"note": "Near and below the gap it includes the defect states that so fast a quench leaves.", "photon_energy_ev": [0.5, 1.0, 1.5, 2.0, 2.5, 3.0, 3.5], "epsilon_2": [7.314, 8.614, 11.255, 14.072, 15.305, 15.916, 15.87]}, "notes_on_the_results": {"remarks": ["Cell 2 gave no response to a field. Its gap in r²SCAN is under 0.25 eV, which is too narrow for a finite field.", "Cell 4 gave no response to a field. Its gap in r²SCAN is under 0.25 eV, which is too narrow for a finite field.", "Cell 3's response to a field is kept, but is doubtful. Its gap in r²SCAN is under 0.25 eV on the spectrum's finer mesh, and defect levels often inflate such a cell's ε∞, which here is 16.8.", "Where a cell's gap on that mesh is over 0.25 eV, ε∞ is 14.8.", "HSE06's highest filled and lowest empty levels at Γ, which may be a defect's, lie 0.85, 0.57, 0.52, 0.56 eV apart in the cells. It puts the six levels on each side of the gap 0.28 eV further apart, on average, than r²SCAN does.", "The cells' own indices are 4.265, 4.872, 4.502, 4.721, and those cells' mean density is 5.299 g/cm³.", "These cells' mean spectrum absorbs at the index's wavelength (α is about 70,000 cm⁻¹), so that figure is the real part."]}, "run_times": ["melt and quench on a learned NEP in LAMMPS, and an anneal on PET-MAD-S 1.6, 6 runs (100 atoms): 699 to 730 s each on 4 vCPUs (Intel Xeon).", "r²SCAN+rVV10 relaxation in VASP, 6 runs (100 atoms): 370 to 1,759 s each on 16 vCPUs (AMD EPYC, Intel Xeon).", "r²SCAN response to a field in VASP, 2 runs (100 atoms): 2,325 to 2,541 s each on 16 vCPUs (Intel Xeon).", "r²SCAN+rVV10 force constants in VASP, 2 runs (100 atoms): 610 to 643 s each on 16 vCPUs (AMD EPYC).", "r²SCAN+rVV10 elastic constants in VASP, 6 runs (100 atoms): 602 to 1,612 s each on 16 vCPUs (AMD EPYC, Intel Xeon).", "HSE06 levels in VASP, 4 runs (100 atoms): 211 to 277 s each on 16 vCPUs (AMD EPYC, Intel Xeon).", "r²SCAN optical spectrum in VASP, 4 runs (100 atoms): 327 to 624 s each on 16 vCPUs (AMD EPYC, Intel Xeon).", "r²SCAN response to a field in VASP, with no result, 2 runs: 58 to 82 s each on 16 vCPUs (Intel Xeon)."]}